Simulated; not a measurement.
{"formula": "Rh5Ir4Cu", "space_group": "P4/mmm", "property": "relaxed structure and formation energy", "method": {"name": "r²SCAN", "program": "our DFT code", "known_error": "On alloys and other crystals with few anions or none in our tests, it missed measured formation enthalpies by 0.05 eV per atom and volumes by 1.5% on average. Its competing phases and elements may have used any of our builds. Put on one zero, their energies agreed within 0.13 meV per atom in nine of ten, but about one magnetic run in fifty ended in another state."}, "notes": ["A learned potential took the relaxation's first steps, and DFT finished it. No distortion of lower symmetry was looked for, except any that an order of spins or orbitals brings, so the crystal may be unstable against one.", "The values with spin–orbit coupling rest on a further run, with no atom moved. All the others leave it out. In our tests on six compounds, our DFT code and VASP differed by 0.01 eV per atom on average in the coupling's effect on the formation energy.", "The hull is built from a list of measured and predicted phases of these elements, in the same method. Most of those were relaxed by a learned potential and then loosely by DFT, which in a few left the potential's cell as it was.", "In our tests the cohesive energies of 22 transition metals missed by 0.4 eV per atom on average, and a compound carries its elements' errors in proportion.", "The states at the Fermi level are averaged over about 0.1 eV.", "A label such as Rh1 counts that element's sites, in the structure's order.", "The formation energy is relative to fcc Rh, fcc Ir and fcc Cu.", "Our list of phases has no other structure of this formula, so none was compared."], "values": {"formation_energy_eV_per_atom": -0.001, "energy_above_hull_meV_per_atom": 23, "cohesive_energy_eV_per_atom": 5.96, "band_gap_eV": 0.0, "states_at_fermi_level_per_eV_per_atom": 1.05, "unenhanced_sommerfeld_coefficient_mJ_per_K2_per_mol_of_atoms": 2.47, "density_g_per_cm3": 16.3, "volume_Å3_per_atom": 13.72, "magnetic_order": "none", "formation_energy_with_spin_orbit_eV_per_atom": -0.011, "band_gap_with_spin_orbit_eV": 0.0, "states_at_fermi_level_with_spin_orbit_per_eV_per_atom": 1.05, "dimensions_of_bonding": 3, "is_polar": false, "nearest_neighbours_Å": {"Rh–Cu": 2.63, "Rh–Ir": 2.66, "Rh–Rh": 2.7}, "neighbours": {"Rh1": "8 Ir at 2.70 Å and 4 Rh at 2.70 Å [cuboctahedron]", "Rh2": "4 Rh at 2.70 Å and 8 Ir at 2.71 Å [cuboctahedron]", "Rh3": "4 Cu at 2.63 Å, 4 Ir at 2.66 Å and 4 Rh at 2.70 Å [cuboctahedron]", "Ir1": "8 Rh (4 at 2.70 and 4 at 2.71 Å) and 4 Ir at 2.70 Å [cuboctahedron]", "Ir2": "8 Rh (4 at 2.66 and 4 at 2.71 Å) and 4 Ir at 2.70 Å [cuboctahedron]", "Cu": "8 Rh at 2.63 Å and 4 Cu at 2.70 Å [cuboctahedron]"}, "shortest_distances_of_other_pairs_Å": {"Ir–Cu": 3.65}, "lowest_mixture_of_other_formulas": [{"formula": "Rh2Ir", "space_group": "Immm", "share_of_atoms": 0.45, "formation_energy_eV_per_atom": -0.025, "structure_is_from": "Alexandria"}, {"formula": "Rh4Ir5", "space_group": "I4/mmm", "share_of_atoms": 0.45, "formation_energy_eV_per_atom": -0.028, "structure_is_from": "OQMD"}, {"formula": "Cu", "share_of_atoms": 0.1}], "energy_above_that_mixture_meV_per_atom": 23}, "structure": {"cell": {"a": 2.7, "c": 18.821}, "sites": [["Rh", "1a", 0, 0, 0], ["Rh", "2g", 0, 0, 0.2037], ["Rh", "2g", 0, 0, 0.4042], ["Ir", "2h", 0.5, 0.5, 0.1014], ["Ir", "2h", 0.5, 0.5, 0.3059], ["Cu", "1d", 0.5, 0.5, 0.5]], "relaxed_in": "r²SCAN", "before_relaxation": {"source": "a calculated one from the Alexandria database", "space_group": "P4/mmm", "cell": {"a": 2.732, "c": 18.983}, "sites": [["Rh", "1a", 0, 0, 0], ["Rh", "2g", 0, 0, 0.2035], ["Rh", "2g", 0, 0, 0.4037], ["Ir", "2h", 0.5, 0.5, 0.1013], ["Ir", "2h", 0.5, 0.5, 0.3055], ["Cu", "1d", 0.5, 0.5, 0.5]]}}, "notes_on_the_results": {"notes": ["No lower state came from starting with parallel or opposed spins."]}, "run_times": {"relaxation_and_ground_state": ["The learned potential PET-MAD, first guess at the structure, which DFT may not use (10 atoms): 12 s on 4 vCPUs (Intel Xeon).", "Our DFT code, r²SCAN single point, 20 runs: from 14 s (10 atoms, 72 k-points, spin-polarised) to 55 s (20 atoms, 121 k-points, spin-polarised, light settings) on 4 vCPUs (Intel Xeon), summing to 12 min.", "Our DFT code, r²SCAN single point, 2 runs (20 atoms, 128 k-points, spin-polarised, light settings): 11 to 14 s each on 16 vCPUs (AMD EPYC).", "Our DFT code, r²SCAN relaxation (10 atoms, 288 k-points, 5 steps): 21 s on 4 vCPUs (Intel Xeon).", "Our DFT code, r²SCAN single point with band energies (10 atoms, 400 k-points, bands at 198 k-points): 20 s on 16 vCPUs (Intel Xeon).", "Our DFT code, r²SCAN single point with density of states (10 atoms, 162 k-points, 1,296-point k-mesh for the density of states): 29 s on 4 vCPUs (Intel Xeon).", "Our DFT code, r²SCAN+SOC single point with density of states (10 atoms, 162 k-points, 1,296-point k-mesh for the density of states): 19 s on 16 vCPUs (AMD EPYC).", "Together these used 67 vCPU-minutes."]}}